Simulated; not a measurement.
{"material": "amorphous SiO₂/largely crystalline HfO₂ with an oxide layer of 75% Sm and 25% Ga", "family": "dipole layers between amorphous silica and largely crystalline hafnia", "design": {"dopant": "Sm", "codopant": "Ga", "share": 25}, "added_cations_1e14_per_cm2": {"Ga": 1.81, "Sm": 5.44}, "method": "Learned potentials made this structure. NEP89 quenched the two films, and PET-MAD relaxed them, and then, with every mass set to 25 u, melted the middle of the stack at 5000 K, held it at 3200 K for 4.5 ps, cooled it to 1400 K in 9 ps and then to 100 K, and relaxed it. r²SCAN in our DFT code at 500 eV (PAW, Γ point, dipole correction) then relaxed it for up to 12 steps, towards 0.12 eV/Å. Atoms tagged 0 stayed where the potentials put them, and those tagged 2 moved as one body. The undoped stacks' and crystalline oxides' values were calculated beforehand in our DFT code, with the same PAW files. A threshold shift is the vacuum step of a blank, which is the same stack with a layer of HfO₂, less this stack's. The learned potential is poor for open 4f shells, so it melted Y in place of Sm, and only the DFT relaxation tells the two apart. There Sm is trivalent, with its 4f electrons held in the core, so their levels are left out of the gap.", "check_against_measurements": "This method missed its check: for six elements, differences between mean shifts were 0.32 V off, where 0.25 was allowed and predicting no change gives 0.44. That supports a large change's direction, and not its size. The other quantities are unchecked. No measured shift was compared for Ga. No measured shift was compared for Sm.", "limits": "There is no silicon channel, gate metal or fixed charge, and the layer was put at the interface by hand. The potentials have no explicit long-range electrostatics. PET-MAD's energies favour large dipoles more than r²SCAN's do, so it probably exaggerates differences between layers. The slab's free faces can set its gap. The melt's height is fixed by an assumed volume for each oxide, which the added thickness mostly repeats.", "note": "This is one small glass. Its step scatters from glass to glass by 0.6 to 1.2 V, depending on the layer, so only the mean of many is a prediction. A state's shares are as our DFT code divides it among the atoms, and another division would give other shares.", "caution": "Some of these results are doubtful; see the notes after them.", "zero_of_the_shifts": "The blank only adds HfO₂ to HfO₂, which should shift nothing, yet its vacuum step lies 0.26 ± 0.05 V from that of the stack with no layer, for an unknown cause. So the zero of these shifts is unsure by about that much, and those from the blank were mostly more negative than the measured ones.", "threshold_shift_of_all_cells_V": {"mean": -0.354, "standard_error": 0.072, "cells": 126, "mean_from_the_stack_with_no_layer": -0.102}, "r2SCAN": {"vacuum_step_hafnia_less_silica_eV": -0.899, "slab_gap_eV": 3.922, "highest_filled_state_shares": {"O": 0.95, "Si": 0.0, "Hf": 0.04, "Ga": 0.0, "Sm": 0.01}, "lowest_empty_state_shares": {"O": 0.61, "Si": 0.07, "Hf": 0.04, "Ga": 0.15, "Sm": 0.14}, "threshold_shift_V": -0.516, "largest_force_left_eV_per_angstrom": 1.006, "dopants": {"Ga": {"effective_coordination_number": 3.87, "oxygen_bond_angstrom": 1.845, "share_of_its_oxygens_on_Si": 0.62, "share_of_its_oxygens_on_Hf": 0.38}, "Sm": {"effective_coordination_number": 4.71, "oxygen_bond_angstrom": 2.307, "share_of_its_oxygens_on_Si": 0.5, "share_of_its_oxygens_on_Hf": 0.57}}, "Si_O_Si_bridges": 41, "oxygens_on_one_Si": 14, "O_O_bonds": 0}, "structure_from_the_learned_potentials": {"cell_angstrom": [10.5, 10.5, 29.0], "elements": "O O O O O Si Si O Si Si Si O Si Si O O O Si O Si Si O O Si Si Si O O O O O Si O O O O O O O O Si O O O Si O O O O O O O O Si O O O Si Si O Si Si Si O Si O Si O O O O O Hf O O O Hf O Hf O O O O O O O Hf O O O Hf Hf O O O O Hf O O O O O O Hf Hf O Hf O Hf O O Hf O O Hf Hf O O Hf O Hf O Hf O Hf O Hf O O Hf O Hf O O Hf O O O O O O O Hf Hf O O Ga O O O Sm Ga Sm Sm O O O O Sm O Sm O Sm O", "tags": "10101100000011110010110100110001001100111010000101011100101101001011011021122222121211221221222121211111111222211122211221121112221212122121121111111111111111111111", "positions_angstrom": [[9.254, 7.438, 10.205], [6.463, 9.793, 5.199], [8.289, 5.957, 12.286], [7.145, 3.904, 5.58], [2.815, 1.686, 15.15], [9.417, 0.722, 9.002], [5.062, 9.721, 6.037], [4.737, 3.018, 6.123], [2.286, 0.317, 6.117], [1.471, 7.931, 7.386], [6.609, 5.971, 8.472], [3.157, 4.156, 7.853], [2.427, 6.906, 11.2], [8.481, 6.086, 10.665], [1.152, 8.116, 8.944], [3.344, 4.369, 14.485], [5.326, 6.929, 8.098], [5.747, 4.28, 6.315], [3.653, 7.922, 10.993], [3.699, 2.698, 7.313], [0.083, 8.387, 10.119], [5.367, 2.881, 10.891], [3.79, 0.089, 5.481], [2.506, 3.003, 14.201], [8.681, 3.822, 6.148], [6.807, 9.943, 8.466], [10.041, 9.937, 9.871], [1.143, 0.676, 12.403], [4.597, 8.189, 5.927], [6.177, 4.528, 7.866], [0.676, 4.201, 8.492], [4.12, 2.329, 10.098], [8.748, 3.639, 7.768], [8.982, 10.395, 5.26], [2.696, 6.101, 12.62], [6.961, 6.001, 10.052], [1.889, 9.407, 6.828], [8.011, 6.479, 7.752], [9.819, 2.16, 9.689], [7.787, 0.679, 8.966], [2.179, 4.384, 9.143], [4.516, 2.015, 8.532], [3.572, 0.852, 10.858], [9.978, 0.842, 7.476], [9.97, 1.032, 5.86], [5.452, 10.163, 7.576], [8.366, 7.775, 5.437], [2.704, 3.175, 10.113], [2.732, 6.909, 7.133], [1.015, 7.797, 11.367], [0.962, 0.732, 5.253], [2.754, 9.503, 15.736], [9.802, 9.129, 15.642], [3.53, 0.207, 14.987], [9.45, 2.54, 5.501], [2.49, 1.681, 6.99], [3.955, 6.928, 14.881], [7.912, 9.303, 5.778], [2.679, 1.004, 12.304], [6.302, 9.298, 9.855], [9.066, 6.73, 6.492], [3.837, 5.767, 13.775], [4.341, 6.862, 6.788], [4.889, 5.607, 5.883], [8.308, 9.173, 15.086], [9.337, 5.275, 5.81], [9.74, 3.662, 9.042], [3.582, 10.461, 13.279], [0.046, 7.358, 6.822], [2.277, 5.765, 10.009], [9.252, 4.731, 10.18], [7.828, 9.237, 7.412], [9.589, 9.431, 22.261], [1.659, 6.049, 19.35], [8.89, 3.053, 12.683], [0.202, 0.681, 21.982], [6.921, 7.681, 23.352], [5.769, 2.431, 23.791], [4.33, 2.429, 22.272], [2.961, 9.423, 23.734], [1.551, 9.202, 19.343], [0.517, 5.932, 23.797], [3.038, 2.52, 12.736], [5.77, 5.934, 23.791], [4.364, 4.212, 18.263], [4.106, 5.986, 20.137], [6.921, 4.182, 23.357], [2.96, 5.926, 23.745], [3.962, 7.571, 17.823], [0.203, 4.179, 21.985], [9.586, 2.431, 22.264], [8.217, 7.526, 19.625], [2.924, 0.68, 21.786], [5.45, 4.179, 21.975], [2.961, 2.422, 23.75], [9.305, 3.943, 18.06], [9.588, 5.931, 22.26], [6.813, 5.9, 20.096], [0.518, 2.428, 23.801], [4.105, 2.389, 20.125], [1.637, 2.436, 19.961], [9.401, 2.483, 20.167], [1.369, 7.06, 16.69], [0.242, 2.393, 18.529], [0.262, 5.802, 17.679], [4.011, 0.803, 18.04], [5.482, 6.054, 18.602], [5.451, 7.677, 21.966], [4.332, 5.927, 22.271], [2.927, 7.667, 21.786], [8.208, 2.435, 23.729], [2.802, 7.73, 19.68], [9.276, 0.913, 18.08], [1.406, 3.999, 17.933], [1.669, 7.676, 23.371], [1.668, 4.176, 23.377], [8.177, 4.181, 21.772], [8.239, 10.441, 13.996], [8.08, 3.972, 16.372], [8.177, 0.685, 21.772], [6.918, 0.682, 23.355], [9.391, 5.852, 20.139], [8.058, 4.306, 19.685], [8.208, 9.432, 23.722], [2.749, 4.203, 19.556], [8.725, 2.31, 15.376], [2.709, 0.592, 19.547], [2.925, 4.169, 21.793], [0.518, 9.429, 23.798], [4.334, 9.428, 22.263], [6.879, 2.674, 19.682], [1.67, 0.677, 23.373], [6.425, 0.424, 18.745], [0.205, 7.682, 21.977], [5.32, 2.301, 18.445], [5.77, 9.431, 23.785], [8.209, 5.935, 23.724], [8.957, 9.436, 19.988], [8.179, 7.679, 21.77], [4.033, 9.407, 20.1], [6.576, 7.825, 18.455], [5.448, 0.681, 21.97], [6.916, 1.15, 15.26], [8.092, 0.842, 19.658], [6.982, 4.96, 17.78], [1.332, 0.817, 17.992], [2.94, 7.707, 16.166], [5.04, 0.174, 15.533], [7.532, 4.759, 14.522], [5.372, 5.638, 13.125], [5.391, 9.504, 17.577], [7.005, 6.338, 13.746], [10.463, 9.51, 17.701], [4.861, 9.527, 11.318], [7.278, 9.763, 16.229], [9.768, 5.168, 15.898], [9.549, 7.417, 18.126], [6.162, 1.888, 13.645], [9.778, 4.71, 13.762], [6.467, 2.544, 16.693], [9.911, 1.411, 13.602], [7.614, 7.862, 14.395], [6.683, 3.491, 12.508], [0.902, 3.226, 14.137]]}, "structure_after_r2SCAN": {"cell_angstrom": [10.5, 10.5, 29.0], "elements": "O O O O O Si Si O Si Si Si O Si Si O O O Si O Si Si O O Si Si Si O O O O O Si O O O O O O O O Si O O O Si O O O O O O O O Si O O O Si Si O Si Si Si O Si O Si O O O O O Hf O O O Hf O Hf O O O O O O O Hf O O O Hf Hf O O O O Hf O O O O O O Hf Hf O Hf O Hf O O Hf O O Hf Hf O O Hf O Hf O Hf O Hf O Hf O O Hf O Hf O O Hf O O O O O O O Hf Hf O O Ga O O O Sm Ga Sm Sm O O O O Sm O Sm O Sm O", "tags": "10101100000011110010110100110001001100111010000101011100101101001011011021122222121211221221222121211111111222211122211221121112221212122121121111111111111111111111", "positions_angstrom": [[9.267, 7.487, 10.119], [6.463, 9.793, 5.199], [8.29, 6.103, 12.192], [7.145, 3.904, 5.58], [2.611, 1.497, 15.005], [9.4, 0.74, 8.99], [5.062, 9.721, 6.037], [4.737, 3.018, 6.123], [2.286, 0.317, 6.117], [1.471, 7.931, 7.386], [6.609, 5.971, 8.472], [3.157, 4.156, 7.853], [2.422, 6.888, 11.198], [8.493, 6.149, 10.585], [1.18, 8.161, 8.936], [3.235, 4.195, 14.382], [5.326, 6.929, 8.098], [5.747, 4.28, 6.315], [3.725, 7.824, 11.217], [3.699, 2.698, 7.313], [0.101, 8.426, 10.097], [5.24, 3.06, 10.751], [3.79, 0.089, 5.481], [2.396, 2.828, 14.052], [8.681, 3.822, 6.148], [6.807, 9.943, 8.466], [10.023, 9.964, 9.852], [1.101, 0.629, 11.996], [4.597, 8.189, 5.927], [6.177, 4.528, 7.866], [0.676, 4.201, 8.492], [4.064, 2.276, 10.071], [8.748, 3.639, 7.768], [8.982, 10.395, 5.26], [2.432, 5.916, 12.564], [6.956, 6.02, 10.041], [1.889, 9.407, 6.828], [8.011, 6.479, 7.752], [9.784, 2.18, 9.702], [7.772, 0.71, 8.935], [2.18, 4.362, 9.142], [4.516, 2.015, 8.532], [3.704, 0.774, 10.788], [9.978, 0.842, 7.476], [9.97, 1.032, 5.86], [5.452, 10.163, 7.576], [8.366, 7.775, 5.437], [2.614, 3.088, 10.069], [2.732, 6.909, 7.133], [1.018, 7.796, 11.331], [0.962, 0.732, 5.253], [2.538, 9.281, 15.559], [9.401, 8.301, 14.844], [3.3, 0.014, 14.8], [9.45, 2.54, 5.501], [2.49, 1.681, 6.99], [3.844, 6.762, 14.673], [7.912, 9.303, 5.778], [2.649, 0.863, 12.082], [6.352, 9.286, 9.863], [9.066, 6.73, 6.492], [3.677, 5.571, 13.602], [4.341, 6.862, 6.788], [4.889, 5.607, 5.883], [7.997, 8.935, 14.385], [9.337, 5.275, 5.81], [9.742, 3.68, 9.036], [3.331, 10.259, 13.133], [0.046, 7.358, 6.822], [2.305, 5.766, 9.969], [9.279, 4.805, 10.121], [7.828, 9.237, 7.412], [9.37, 9.143, 21.813], [1.436, 5.757, 19.015], [8.857, 3.29, 12.442], [-0.018, 0.393, 21.534], [6.701, 7.393, 22.904], [5.55, 2.143, 23.343], [4.11, 2.141, 21.824], [2.742, 9.134, 23.286], [1.339, 8.92, 18.852], [0.298, 5.643, 23.349], [3.025, 2.346, 12.64], [5.55, 5.646, 23.343], [4.151, 3.937, 17.829], [3.884, 5.679, 19.718], [6.702, 3.894, 22.909], [2.74, 5.638, 23.297], [3.735, 7.217, 17.485], [-0.017, 3.891, 21.537], [9.367, 2.143, 21.816], [7.983, 7.262, 19.185], [2.704, 0.391, 21.338], [5.23, 3.891, 21.528], [2.741, 2.134, 23.302], [9.1, 3.646, 17.643], [9.368, 5.643, 21.812], [6.605, 5.605, 19.712], [0.298, 2.14, 23.353], [3.89, 2.137, 19.678], [1.414, 2.116, 19.521], [9.195, 2.168, 19.708], [1.08, 6.924, 16.448], [0.04, 2.087, 18.07], [-0.02, 5.534, 17.511], [3.79, 0.569, 17.618], [5.272, 5.741, 18.222], [5.231, 7.389, 21.518], [4.113, 5.639, 21.823], [2.708, 7.379, 21.338], [7.989, 2.147, 23.281], [2.568, 7.45, 19.264], [9.084, 0.59, 17.584], [1.187, 3.741, 17.55], [1.45, 7.388, 22.923], [1.448, 3.888, 22.929], [7.958, 3.893, 21.324], [8.167, 10.31, 13.499], [7.894, 3.787, 15.957], [7.958, 0.397, 21.324], [6.698, 0.394, 22.907], [9.223, 5.553, 19.586], [7.825, 3.995, 19.255], [7.989, 9.144, 23.274], [2.554, 3.888, 19.137], [8.479, 2.118, 14.978], [2.474, 0.302, 19.09], [2.705, 3.881, 21.345], [0.299, 9.141, 23.35], [4.115, 9.139, 21.815], [6.669, 2.368, 19.251], [1.45, 0.389, 22.925], [6.264, 0.182, 18.211], [-0.014, 7.394, 21.529], [5.124, 2.04, 18.0], [5.55, 9.143, 23.337], [7.99, 5.647, 23.276], [8.69, 9.145, 19.605], [7.96, 7.391, 21.322], [3.83, 9.119, 19.63], [6.38, 7.491, 18.002], [5.228, 0.393, 21.522], [6.76, 0.904, 14.906], [7.922, 0.53, 19.18], [6.784, 4.651, 17.42], [1.143, 0.545, 17.503], [2.694, 7.423, 15.898], [4.854, -0.043, 15.194], [7.306, 4.855, 14.327], [5.149, 5.445, 12.866], [5.131, 9.189, 17.162], [6.757, 6.3, 13.38], [10.367, 9.109, 16.954], [5.233, 9.339, 11.716], [7.149, 9.496, 15.686], [9.615, 4.981, 15.634], [9.289, 7.215, 17.688], [6.074, 1.439, 13.162], [9.947, 4.937, 13.504], [6.202, 2.364, 16.211], [9.774, 1.45, 13.071], [6.782, 8.103, 13.452], [6.553, 3.395, 12.407], [0.814, 3.113, 13.903]]}, "notes_on_the_results": {"known_limit": "Where our DFT code holds a lanthanide's 4f shell in the core, it uses pslibrary's PAW files with an added f projector. That projector was set by agreement with VASP, so a repeat in VASP isn't wholly independent. "}, "run_times": ["melt and quench of 2 cells with the learned potential PET-MAD, 64 runs (164 atoms): 3,313 to 5,301 s each on 4 vCPUs (AMD EPYC, Intel Xeon).", "r²SCAN relaxation in our DFT code, 128 runs (164 atoms): 157 to 1,051 s each on 16 vCPUs (AMD EPYC, Intel Xeon).", "HSE06 single point in our DFT code, 4 runs (164 atoms): 526 to 1,251 s each on 16 vCPUs (AMD EPYC, Intel Xeon)."]}